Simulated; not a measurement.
{"formula": "SrPt3P", "space_group": "P4/nmm", "property": "electric field gradients and quadrupole couplings", "method": {"name": "r²SCAN", "program": "dft", "known_error": "In our tests on 74 crystals, 83 quadrupole couplings of various elements lay typically 10% from the measured ones, and within 25% four times in five, though small ones can be far off."}, "notes": ["The gradients are for atoms at rest. Vzz is the tensor's principal value of largest size. A coupling is the size of eQVzz/h, for the isotope's tabulated quadrupole moment Q (Stone, IAEA, INDC(NDS)-0833, 2021). A site's number counts its element's sites in the structure's order.", "Spin–orbit coupling is left out, which can move the gradients at and beside Pt. In our tests it moved some heavy elements' by next to nothing, and Bi's in Bi₂Se₃ by over half."], "caution": "Some of these results are doubtful; see the notes after them.", "values": {"sites": {"Sr": {"Vzz_1e21_V_per_m2": 1.03, "asymmetry": 0.0, "Vzz_axis": "along c", "isotope": "87Sr", "quadrupole_coupling_size_MHz": 7.62, "highest_NQR_line_MHz": 1.27}, "Pt1": {"Vzz_1e21_V_per_m2": null}, "Pt2": {"Vzz_1e21_V_per_m2": null}, "P": {"Vzz_1e21_V_per_m2": -0.81, "asymmetry": 0.0}}}, "structure": {"origin_choice": 2, "cell": {"a": 5.834, "c": 5.416}, "sites": [["Sr", "2a", 0.75, 0.25, 0], ["Pt", "2c", 0.25, 0.25, 0.1367], ["Pt", "4e", 0, 0, 0.5], ["P", "2c", 0.25, 0.25, 0.724]], "relaxed_in": "r²SCAN", "starting_structure": "a calculated one from the Materials Cloud three-dimensional crystals database, as copied in the data set Massive Atomic Diversity"}, "ground_state": {"method": "r²SCAN", "program": "dft", "energy_above_hull_meV_per_atom": 0, "magnetic_order": "none"}, "notes_on_the_results": {"notes": ["In 10²¹ V/m², Vzz comes out as −19.6 (asymmetry 0.00) at Pt1 and +9.69 (asymmetry 0.79) at Pt2. That isn't given as a value, since it's what is left of large parts that cancel, on which our codes have disagreed.", "At P, a coarser mesh of k-points may change the gradient by up to a quarter, or by 0.04 × 10²¹ V/m² where it is small."]}, "run_times": {"this_property": ["r²SCAN single point with electric field gradients (10 atoms, 2,178 k-points): 9 s on 16 vCPUs (AMD EPYC).", "r²SCAN single point with electric field gradients (10 atoms, 1,008 k-points): 16 s on 4 vCPUs (AMD EPYC).", "Together these used 3.5 vCPU-minutes."]}}